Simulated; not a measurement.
{"formula": "KIn(CO3)2", "space_group": "R-3", "property": "lattice thermal conductivity", "of": {"temperature_K": 600}, "method": {"name": "the phonons' Boltzmann equation with three-phonon, four-phonon and isotope scattering, and wave-like tunnelling between branches, on forces from r²SCAN", "program": "The DFT code, phono3py 4.13 and FourPhonon 1.3, with our own scripts for the force constants", "known_error": "In our tests near 300 K, some in PBEsol, crystals that were too anharmonic for this method or had imaginary modes came out at 0.3 to 4 times the measured value."}, "notes": ["The crystal is taken as perfectly ordered, and any mixing of its elements on one kind of site, as in a solid solution, would usually lower the conductivity, and greatly if their masses differ widely.", "Wavevectors q are in the reciprocal axes of the conventional cell.", "The remaining notes are on the crystal's structure and ground state.", "The gap in r²SCAN is typically 20 to 30% too narrow, by our tests."], "caution": "Some of these results are doubtful; see the notes after them.", "structure": {"cell": {"a": 4.963, "c": 18.552}, "sites": [["K", "3a", 0, 0, 0], ["In", "3b", 0, 0, 0.5], ["C", "6c", 0, 0, 0.2317], ["O", "18f", 0.0328, 0.2737, 0.2334]], "relaxed_in": "r²SCAN", "starting_structure": "a guess, made by putting other elements into another crystal's structure, and relaxing or resizing it with learned potentials"}, "values": {"conductivity_W_per_m_K": null}, "ground_state": {"method": "r²SCAN", "program": "dft", "energy_above_hull_meV_per_atom": 0, "magnetic_order": "none"}, "notes_on_the_results": {"notes": ["The conductivity isn't settled, since the calculation gives its phonons a mean width of 8.1% of their frequencies, which is too wide for the method, whose limit is 8%. That width may be the method's error, since the crystal has stiff bonds, with phonons up to 1557 cm⁻¹, and where such bonds swing, as in a molecular ion, this method can overstate four-phonon scattering. Without four-phonon scattering, whose calculated rates are unsure once they are so high, the mean width would be 3.9%. The fitted force constants give no imaginary phonon.", "The solution itself came to 1.30 W/(m K), as a mean over directions. That and the figures below may be far off, and count as no values. In our tests, crystals that were too anharmonic mostly came out at 0.4 to 0.9 times their measured conductivities, but CuI at 4 times. The force constants were fitted to the forces in 142 randomly displaced supercells, with Born charges found by perturbation theory with r²SCAN.", "By direction, the solution came to 1.64 W/(m K) in the plane of a and b, and 0.61 along c.", "The heat capacity is 2.61 MJ/(m³ K). In displacements as large as classical thermal motion's, the cubic forces are 19% of the harmonic ones. The strongest bonds set that figure, which says little of a loosely held atom. Over all the modes, most of which carry little heat, the phonons' widths are on average 8.1% of their frequencies, and would be 3.9% without four-phonon scattering. Four-phonon collisions make 38% of the scattering of those that carry the heat.", "Half of the heat is carried by phonons below 53 cm⁻¹, and nine tenths below 147, in a spectrum that reaches 1557 and whose widest gap runs from 368 to 700. Half is carried by free paths of over 7.1 nm, in modes that hold 0.77% of the heat capacity. Half is carried by phonons that are faster than 2.8 km/s, and half by those that live longer than 2.2 ps. These medians follow whichever modes still carry the heat, so more scattering can raise them. Those figures are of the mean over directions. In the worst one, half of the heat is carried by modes that hold 0.33% of the heat capacity, and the carriers' velocities have a median component that way of 1.5 km/s, and their lifetimes a median of 2.8 ps. In the best, those are 0.46%, 2.4 km/s and 2.0 ps.", "By frequency, in steps of 20 cm⁻¹ from zero, the shares of the heat are 3, 23, 28, 17, 11, 5, 3, 3, 2 and 1%, with 5% above 200. By branch, counted from the lowest at each wavevector, the first 6 carry 15, 40, 29, 2, 2 and 2%, and the other 24 together 10%.", "These are the 8 modes with the largest shares of the heat on this mesh of 1,089 wavevectors, each with its number of equivalent wavevectors, its frequency, speed and lifetime, and their joint share: branch 3 at q = (1/11, 0, 0), ×6, 42 cm⁻¹, 5.9 km/s, 5.5 ps, 7.0%; branch 2 at q = (1/11, 0, 0), ×6, 25 cm⁻¹, 3.5 km/s, 15 ps, 6.9%; branch 2 at q = (1/11, 0, 1/3), ×6, 24 cm⁻¹, 2.9 km/s, 14 ps, 3.7%; branch 3 at q = (0, 1/11, 1/3), ×6, 45 cm⁻¹, 5.2 km/s, 3.5 ps, 2.8%; branch 2 at q = (0, 1/11, 1/3), ×6, 31 cm⁻¹, 3.5 km/s, 5.9 ps, 2.1%; branch 3 at q = (1/11, 0, 1/3), ×6, 48 cm⁻¹, 5.1 km/s, 2.6 ps, 2.0%; branch 3 at q = (0, 0, 1/3), ×2, 22 cm⁻¹, 3.6 km/s, 12 ps, 1.7%; branch 1 at q = (1/11, 0, 0), ×6, 17 cm⁻¹, 2.4 km/s, 7.3 ps, 1.5%. The modes nearest Γ also stand for the longer waves that the mesh misses, so their shares, and those of the lowest frequencies, depend on the mesh. The four-phonon rates are sampled at random, so the lifetime and share of a mode that is scattered mostly that way can be far off.", "It would be 55% higher without four-phonon scattering, the same with one isotope of each element, and the same by relaxation times, which treat every collision as resisting the flow. Tunnelling between modes gives 31% of it, or 0.40 W/(m K), which is left out of the shares of the heat above. Our own correction for the longest sound waves, which phono3py's mesh samples poorly, gives 9% of the conductivity. In grains of 100 nm, whose walls scatter every phonon, it is 1.18 W/(m K), or 91% as much. That includes 0.40 W/(m K) of tunnelling, which was calculated again with the walls' scattering added to the modes' widths. Of the heat in those grains, tunnelling aside, half is carried below 61 cm⁻¹ and nine tenths below 156, and the lowest three branches carry 82%. With tunnelling, the conductivity within such a grain is 1.49 W/(m K) along a, 1.49 along b and 0.55 along c. Tunnelling isn't calculated again for the mean values without four-phonon scattering and with one isotope of each element, but is held at 0.40 W/(m K).", "By the fitted force constants, the lowest optical mode at Γ is 107 cm⁻¹, moving the atoms mostly perpendicular to c, with 63% of its kinetic energy on K, 25% on O and 11% on In; and the lowest mode of the waves that double the cell, at q = (0, 0, 3/2), is 45 cm⁻¹, moving the atoms mostly perpendicular to c, with 50% of its kinetic energy on In and 40% on O. A mode can be low because its atoms are heavy, so these shares needn't show which atom is held most loosely.", "At 600 K its phonons are strongly damped. Heat then also shifts their frequencies, which is left out, and can change the value by a third or more. The widths and the four-phonon share may be too high, and the conductivity too low, since the crystal has stiff bonds, with phonons up to 1557 cm⁻¹, and where such bonds swing, as in a molecular ion, this method can overstate four-phonon scattering.", "A separate calculation of its harmonic spectrum, by frozen waves, found no imaginary mode at its own wavevectors."]}, "run_times": {"this_property": ["Drawing of randomly displaced supercells: 2 s on 4 vCPUs (Intel Xeon).", "r²SCAN single point, 144 runs: from 7 s (30 atoms, 6 k-points) to 49 s (50 atoms, 4 k-points) on 4 vCPUs (Intel Xeon), summing to 45 min.", "r²SCAN single point, 2 runs (50 atoms, 12 k-points): 12 to 17 s each on 16 vCPUs (Intel Xeon).", "r²SCAN DFPT permittivity and Born charges with their ground state (10 atoms, 81 k-points, further k-points of its own for the field's response): 9 s on 16 vCPUs (Intel Xeon).", "phono3py and FourPhonon, phonon Boltzmann transport with three-phonon scattering and randomly sampled four-phonon processes, after a fit of force constants to given forces (10 atoms, 1,089 three-phonon q-points): 5.0 min on 16 vCPUs (AMD EPYC).", "Together these used 4.5 vCPU-hours."]}}